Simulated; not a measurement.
{"series": "Exchange of Cl in ZnCl2 with a co-reactant, in the gas", "what_changes": "the co-reactant", "about": "These values are gathered from the members' own records, and the series may have further members that aren't given here. A pair of members is compared in the methods that have both. The methods disagree on it if two put it in opposite orders, each by more than any stated margin, and it's otherwise too close to tell if one is within that margin. Signs are counted likewise. A percentage is null where the mean size is within the margin. Agreement between methods doesn't show that they're right.", "quantities": [{"quantity": "the reaction's enthalpy at 298 K, in kJ/mol", "methods_and_checks": ["Single points, in Gaussian bases, on PBE0-D3(BJ) structures, with shared vibrational and spin–orbit terms. CCSD(T) is in a triple-zeta basis, with MP2's correction to quadruple zeta. A member may never have been made. The check that follows covers only the members that are marked as within it. On 30 measured exchange enthalpies (nearly all the mean, per ligand, of replacing all of a centre's halides, methyls or hydrides with HF or water), ωB97M-V is off by a mean of 5 kJ/mol (11%), and passes the marks that were set beforehand."], "members": [{"member": "HF, which leaves F on the centre and gives H–Cl", "ωB97M-V": 59.0, "PBE0-D3(BJ)": 63.8, "r²SCAN-D4": 56.5, "ωB97M(2)": 57.9, "CCSD(T)": 59.9}, {"member": "NH3, which leaves NH2 on the centre and gives H–Cl", "ωB97M-V": 102.5, "PBE0-D3(BJ)": 104.2, "r²SCAN-D4": 101.6, "ωB97M(2)": 99.1, "CCSD(T)": 96.0}, {"member": "H2O, which leaves OH on the centre and gives H–Cl", "ωB97M-V": 86.6, "PBE0-D3(BJ)": 89.6, "r²SCAN-D4": 83.6, "ωB97M(2)": 82.6, "CCSD(T)": 82.2}, {"member": "H2S, which leaves SH on the centre and gives H–Cl", "ωB97M-V": 30.8, "PBE0-D3(BJ)": 28.0, "r²SCAN-D4": 28.8, "ωB97M(2)": 29.3, "CCSD(T)": 28.5}], "agreement": {"margin": 4.0, "all methods": {"on_each_member's_sign": {"agree": 4, "disagree": 0}, "on_each_pair's_order": {"agree": 6, "disagree": 0}}, "PBE0-D3(BJ) against ωB97M-V": {"on_each_member's_sign": {"agree": 4, "disagree": 0}, "on_each_pair's_order": {"agree": 6, "disagree": 0}, "mean_difference": 1.67, "mean_absolute_difference_as_percent_of_the_mean_size": 4.4, "mean_absolute_difference_in_changes_between_members_as_percent_of_their_mean_size": 9.9}, "r²SCAN-D4 against ωB97M-V": {"on_each_member's_sign": {"agree": 4, "disagree": 0}, "on_each_pair's_order": {"agree": 6, "disagree": 0}, "mean_difference": -2.1, "mean_absolute_difference_as_percent_of_the_mean_size": 3.0, "mean_absolute_difference_in_changes_between_members_as_percent_of_their_mean_size": 2.8}, "ωB97M(2) against ωB97M-V": {"on_each_member's_sign": {"agree": 4, "disagree": 0}, "on_each_pair's_order": {"agree": 6, "disagree": 0}, "mean_difference": -2.5, "mean_absolute_difference_as_percent_of_the_mean_size": 3.6, "mean_absolute_difference_in_changes_between_members_as_percent_of_their_mean_size": 4.4}, "CCSD(T) against ωB97M-V": {"on_each_member's_sign": {"agree": 4, "disagree": 0}, "on_each_pair's_order": {"agree": 6, "disagree": 0}, "mean_difference": -3.07, "mean_absolute_difference_as_percent_of_the_mean_size": 5.1, "mean_absolute_difference_in_changes_between_members_as_percent_of_their_mean_size": 10.0}}}, {"quantity": "the saddle point's enthalpy over the separate reactants at 298 K, in kJ/mol", "methods_and_checks": ["Single points, in Gaussian bases, on PBE0-D3(BJ) structures, with shared vibrational and spin–orbit terms. CCSD(T) is in a triple-zeta basis, with MP2's correction to quadruple zeta. A member may never have been made. The check that follows covers only the members that are marked as within it. A check on 9 measured activation energies (of β-hydride elimination from alkyls of B, Al and Ga, and of the decay of SiH4, Si2H6 and GeH4) missed its marks, as only 5 gave a saddle in PBE0. With ωB97M-V added for such saddles, 9 of the same cases give one, and ωB97M-V is off by a mean of 10 kJ/mol (6.3%), and most on Si2H6, whose saddle lies under its products. Its changes between like molecules are 83% off, and too few are clear for a verdict. Any complex of the two reactants isn't calculated here. Where a Lewis acid meets a base such as NH3 or H2O, the barrier from their complex can be higher by 100 kJ/mol or more."], "members": [{"member": "HF, which leaves F on the centre and gives H–Cl", "note": "In enthalpy the saddle lies below the separate products, so parting those takes more than this barrier.", "ωB97M-V": 33.3, "PBE0-D3(BJ)": 31.5, "r²SCAN-D4": 19.2, "ωB97M(2)": 34.7, "CCSD(T)": 32.2}, {"member": "H2O, which leaves OH on the centre and gives H–Cl", "note": "PBE0-D3(BJ) gave no saddle here that could be followed down to both sides, so for this barrier the structures and vibrations of the saddle and the reactants are ωB97M-V's. In enthalpy the saddle lies below the separate products, so parting those takes more than this barrier.", "ωB97M-V": 56.0, "PBE0-D3(BJ)": 51.8, "r²SCAN-D4": 42.4, "ωB97M(2)": 54.8, "CCSD(T)": 50.5}, {"member": "H2S, which leaves SH on the centre and gives H–Cl", "ωB97M-V": 35.0, "PBE0-D3(BJ)": 15.4, "r²SCAN-D4": 10.8, "ωB97M(2)": 36.6, "CCSD(T)": 30.9}], "agreement": {"margin": 4.0, "all methods": {"on_each_member's_sign": {"agree": 3, "disagree": 0}, "on_each_pair's_order": {"agree": 2, "disagree": 0, "too_close_to_tell": 1}}, "PBE0-D3(BJ) against ωB97M-V": {"on_each_member's_sign": {"agree": 3, "disagree": 0}, "on_each_pair's_order": {"agree": 2, "disagree": 0, "too_close_to_tell": 1}, "mean_difference": -8.53, "mean_absolute_difference_as_percent_of_the_mean_size": 20.6, "mean_absolute_difference_in_changes_between_members_as_percent_of_their_mean_size": 78.4}, "r²SCAN-D4 against ωB97M-V": {"on_each_member's_sign": {"agree": 3, "disagree": 0}, "on_each_pair's_order": {"agree": 2, "disagree": 0, "too_close_to_tell": 1}, "mean_difference": -17.3, "mean_absolute_difference_as_percent_of_the_mean_size": 41.8, "mean_absolute_difference_in_changes_between_members_as_percent_of_their_mean_size": 46.7}, "ωB97M(2) against ωB97M-V": {"on_each_member's_sign": {"agree": 3, "disagree": 0}, "on_each_pair's_order": {"agree": 2, "disagree": 0, "too_close_to_tell": 1}, "mean_difference": 0.6, "mean_absolute_difference_as_percent_of_the_mean_size": 3.4, "mean_absolute_difference_in_changes_between_members_as_percent_of_their_mean_size": 12.3}, "CCSD(T) against ωB97M-V": {"on_each_member's_sign": {"agree": 3, "disagree": 0}, "on_each_pair's_order": {"agree": 2, "disagree": 0, "too_close_to_tell": 1}, "mean_difference": -3.57, "mean_absolute_difference_as_percent_of_the_mean_size": 8.6, "mean_absolute_difference_in_changes_between_members_as_percent_of_their_mean_size": 19.4}}}]}